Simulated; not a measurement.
{"formula": "SrRh5P2", "space_group": "Immm", "property": "electron–phonon coupling and superconductivity", "method": {"name": "An attempt at harmonic phonons and their coupling to the electrons by linear response in r²SCAN, without spin–orbit coupling", "program": "dft", "known_error": "In our tests, several metals that have been made had an imaginary phonon in PBEsol, and of the 48 that didn't, three had one in r²SCAN."}, "structure": {"cell": {"a": 3.905, "b": 6.731, "c": 9.606}, "sites": [["Sr", "2a", 0, 0, 0], ["Rh", "2d", 0.5, 0, 0.5], ["Rh", "8l", 0, 0.1981, 0.3447], ["P", "4j", 0.5, 0, 0.265]], "relaxed_in": "r²SCAN", "starting_structure": "a calculated one from the Alexandria database"}, "values": {"electron_phonon_coupling_lambda": null, "superconducting_temperature_K": null}, "ground_state": {"method": "r²SCAN", "program": "dft", "energy_above_hull_meV_per_atom": 0, "magnetic_order": "none"}, "notes_on_the_results": {"notes": ["No value is given. In r²SCAN it has an imaginary harmonic phonon, of 1.8i meV at q = (0, 0, 1) in the reciprocal axes of the cell that is given, which is small enough to be an error of the meshes or the functional. In that phonon, Rh has 85% of the atoms' mean square displacement and Sr 11%. That displacement is 87% along b and 13% along c. Of the mean square motion between Rh and its nearest neighbours (P), 28% is along the bonds and the rest across them. There were 2 runs, in which the phonons' mesh, the k-points and the Fermi surface's mesh stood for supercells of the following widths. At 12, 35 and 94 Å, a calculated phonon was imaginary, at 1.9i meV. At 12, 47 and 94 Å, a calculated phonon was imaginary, at 1.8i meV."]}, "run_times": {"this_property": ["r²SCAN single point, 2 runs (8 atoms): 7 s (72 k-points) and 21 s (675 k-points) on 4 vCPUs (Intel Xeon).", "r²SCAN relaxation (8 atoms, 288 k-points, 3 steps): 4 s on 16 vCPUs (AMD EPYC).", "r²SCAN DFPT electron–phonon coupling with its ground state, Boltzmann resistivity and Eliashberg equations, completed despite an imaginary phonon, 2 runs (8 atoms, 12-point q-mesh, 6,144-point fine k- and q-mesh): 13 min (324 k-points) and 27 min (768 k-points) on 60 vCPUs.", "Together these used 40 vCPU-hours."]}}